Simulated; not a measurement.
{"formula": "Er2Cu(SO4)2(TeO3)2", "space_group": "P-1", "property": "electronic permittivity and Born charges", "method": {"name": "HSE06 perturbation theory, with the ions held, on the structure from r²SCAN, in its magnetic order", "program": "our DFT code", "known_error": "In our tests of HSE06 on 15 magnetic insulators, beside four in which it gave no value or didn't finish, the electronic permittivity was typically 6% from the measured one, and no crystal's mean error was much over 10%, except in two compounds of Eu, whose values were 20 and 51% too high, but no tested crystal had 4f in the core."}, "notes": ["The indices and the reflectance, at normal incidence, hold well below the gap and above the vibrations, and the polarisability is by Clausius and Mossotti's relation. A single permittivity is a mean over directions, and the single index and the reflectance follow from the mean electronic permittivity. The principal indices are listed lowest first, and the birefringence is their spread.", "Tensors have x along a and y in the plane of a and b, and a Born tensor is that of the atom at its site's listed position, with a row for each direction of the field. An element's sites are numbered in the structure's order.", "The structure's stability wasn't tested in HSE06.", "The values leave out spin–orbit coupling.", "The remaining notes are on the crystal's structure and ground state.", "Er is calculated as trivalent, with its 4f electrons held in the core, so their moment and levels are left out. Its PAW file is pslibrary's, regenerated with an added f projector that was set by agreement with VASP.", "The ground state's values with spin–orbit coupling are our DFT code's without it, plus the changes that VASP finds in r²SCAN, since our DFT code can't add it with our PAW files that hold 4f electrons in the core.", "r²SCAN can choose the wrong magnetic order, or give one to a crystal that really has none."], "caution": "The crystal's structure or ground state is in some doubt; see the notes after the results.", "structure": {"cell": {"a": 5.139, "b": 7.79, "c": 8.068, "alpha": 62.44, "beta": 74.02, "gamma": 85.17}, "sites": [["Er", "2i", 0.0657, 0.2506, 0.5212], ["Cu", "1a", 0, 0, 0], ["Te", "2i", 0.4931, 0.726, 0.1545], ["S", "2i", 0.2581, 0.7466, 0.749], ["O", "2i", 0.1431, 0.7424, 0.9377], ["O", "2i", 0.1481, 0.5843, 0.7364], ["O", "2i", 0.176, 0.9226, 0.5923], ["O", "2i", 0.2517, 0.9275, 0.1588], ["O", "2i", 0.2507, 0.5581, 0.3902], ["O", "2i", 0.2709, 0.1874, 0.7534], ["O", "2i", 0.4446, 0.2603, 0.289]], "relaxed_in": "r²SCAN", "starting_structure": "a measured one from the Crystallography Open Database"}, "values": {"electronic_permittivity": 3.32, "refractive_index": 1.82, "principal_refractive_indices": [1.751, 1.844, 1.869], "birefringence": 0.117, "reflectance_below_the_gap": 0.085, "electronic_polarisability_Å3_per_formula_unit": 28.6, "electronic_permittivity_tensor": [[3.49, 0.01, 0.02], [0.01, 3.2, -0.16], [0.02, -0.16, 3.27]], "born_charges_e": [{"site": "Er", "mean": 4.11, "tensor": [[4.28, -0.15, 0.12], [0.15, 3.8, 0.23], [-0.02, 0, 4.24]]}, {"site": "Cu", "mean": 2.09, "tensor": [[2.48, 0.03, -0.2], [-0.2, 1.79, -0.5], [-0.05, 0.03, 1.99]]}, {"site": "Te", "mean": 3.72, "tensor": [[4.33, 0.08, -0.02], [0.11, 3.5, -0.7], [0.13, -0.84, 3.34]]}, {"site": "S", "mean": 3.81, "tensor": [[3.57, -0.06, 0.41], [-0.25, 3.98, 0.59], [-0.1, 0.45, 3.87]]}, {"site": "O1", "mean": -1.69, "tensor": [[-1.31, 0.01, -0.21], [0.08, -1.59, -0.9], [-0.05, -0.83, -2.17]]}, {"site": "O2", "mean": -1.7, "tensor": [[-1.63, -0.17, -0.5], [-0.26, -2.2, -0.09], [-0.42, -0.02, -1.28]]}, {"site": "O3", "mean": -1.75, "tensor": [[-1.43, 0.22, -0.67], [0.29, -2.11, 0.42], [-0.58, 0.38, -1.69]]}, {"site": "O4", "mean": -1.88, "tensor": [[-2.14, 0.66, 0.26], [0.47, -1.77, 0.25], [-0.14, 0.7, -1.75]]}, {"site": "O5", "mean": -1.98, "tensor": [[-1.68, 0.07, 0.88], [-0.38, -1.93, 0.83], [0.95, 0.45, -2.32]]}, {"site": "O6", "mean": -1.98, "tensor": [[-2.77, -1.06, -0.74], [-0.58, -1.34, -0.09], [-0.35, -0.06, -1.84]]}, {"site": "O7", "mean": -1.7, "tensor": [[-2.46, 0.37, 0.58], [0.47, -1.24, -0.3], [0.59, -0.24, -1.4]]}]}, "ground_state": {"method": "r²SCAN", "program": "our DFT code", "energy_above_hull_meV_per_atom": 0, "magnetic_order_without_4f_moments": "antiferromagnetic"}, "notes_on_the_results": {"notes": ["The remaining notes are on the crystal's structure and ground state.", "Without a U, the gap in r²SCAN of a compound with moments on an open d shell can be several times too narrow."]}, "run_times": {"this_property": ["Our DFT code, HSE06 single point (42 atoms, 12 k-points, spin-polarised): 21 min on 16 vCPUs (AMD EPYC).", "Our DFT code, HSE06 DFPT permittivity and Born charges with their ground state (42 atoms, 12 k-points, spin-polarised): 39 min on 32 vCPUs (AMD EPYC).", "Together these used 26 vCPU-hours."]}}